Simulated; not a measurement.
{"material": "amorphous SiO₂/largely crystalline HfO₂ with an oxide layer of W, at 3.6×10¹⁴ cations/cm²", "family": "thinner and thicker dipole layers between amorphous silica and largely crystalline hafnia", "design": {"dopant": "W", "codopant": null, "share": 50, "cations": 4}, "added_cations_1e14_per_cm2": {"W": 3.63}, "method": "Learned potentials made this structure. NEP89 quenched the two films, and PET-MAD relaxed them, and then, with every mass set to 25 u, melted the middle of the stack at 5000 K, held it at 3200 K for 4.5 ps, cooled it to 1400 K in 9 ps and then to 100 K, and relaxed it. r²SCAN at 500 eV (PAW, Γ point, dipole correction) then relaxed it for up to 12 steps, towards 0.12 eV/Å. Atoms tagged 0 stayed where the potentials put them, and those tagged 2 moved as one body. The undoped stacks' and crystalline oxides' values were calculated beforehand in the DFT code, with the same PAW files. A threshold shift is the vacuum step of a blank, which is the same stack with a layer of HfO₂, less this stack's. The blank's layer has as many cations as this one. What HSE06 adds to the blank is taken from a blank with eight. No cell was tested for whether bonds still join the silica to the hafnia.", "check_against_measurements": "At this dose the method failed its check. With La, Al and Y, mean shifts from the blank were 0.165 V off, where predicting no shift gives 0.166, though the three came out in the measured order. From the stack with no layer, which wasn't the check's zero, they were 0.05 V off. The measured values were interpolated or scaled from other doses, and the other elements and quantities are unchecked at this one. No measured shift was compared for W.", "limits": "There is no silicon channel, gate metal or fixed charge, and the layer was put at the interface by hand. The potentials have no explicit long-range electrostatics. PET-MAD's energies favour large dipoles more than r²SCAN's do, so it probably exaggerates differences between layers. The slab's free faces can set its gap. The melt's height is fixed by an assumed volume for each oxide, which the added thickness mostly repeats.", "note": "This is one small glass. Its step scatters from glass to glass by 0.6 to 1.2 V, depending on the layer, so only the mean of many is a prediction. A state's shares are as the DFT code divides it among the atoms, and another division would give other shares.", "zero_of_the_shifts": "The blank only adds HfO₂ to HfO₂, which should shift nothing, yet its vacuum step lies 0.21 ± 0.05 V from that of the stack with no layer, for an unknown cause. So the zero of these shifts is unsure by about that much, and those from the blank were mostly more negative than the measured ones. This layer's mean shift is negative from the blank and positive from the stack with no layer, so the calculation doesn't show which way it moves a threshold.", "threshold_shift_of_all_cells_V": {"mean": -0.189, "standard_error": 0.075, "cells": 126, "mean_from_the_stack_with_no_layer": 0.023}, "r2SCAN": {"vacuum_step_hafnia_less_silica_eV": -1.287, "slab_gap_eV": 3.169, "highest_filled_state_shares": {"Si": 0.0, "O": 0.95, "Hf": 0.04, "W": 0.0}, "lowest_empty_state_shares": {"Si": 0.02, "O": 0.38, "Hf": 0.03, "W": 0.58}, "threshold_shift_V": 0.599, "largest_force_left_eV_per_angstrom": 0.098, "dopants": {"W": {"effective_coordination_number": 4.43, "oxygen_bond_angstrom": 1.83, "share_of_its_oxygens_on_Si": 0.17, "share_of_its_oxygens_on_Hf": 0.72}}, "Si_O_Si_bridges": 46, "oxygens_on_one_Si": 4, "O_O_bonds": 0}, "structure_from_the_learned_potentials": {"cell_angstrom": [10.5, 10.5, 29.0], "elements": "Si O O O O O O O O O Si O Si O O Si Si Si O O O O Si O O O O O Si O O Si O O O Si Si O O O O O O O O Si O Si O O Si Si Si O Si Si Si Si O O Si O O Si O O O Si O O Si O O O Hf Hf Hf O O Hf Hf O O O O Hf O O O Hf O O Hf O O O Hf O O Hf Hf Hf O Hf O O O O Hf O Hf O O O Hf Hf O O O O Hf O Hf O Hf O O O O Hf O O O O O O O Hf O O O O Hf Hf O O O O W O W O W O O O O O W O", "tags": "1011111110001011000010010010010011111100010010001011111110001100110001112112111111112222111212121212212112212222211121222121221212221121112112221111111111111111", "positions_angstrom": [[6.716, 4.612, 11.783], [1.604, 3.578, 8.755], [8.789, 1.513, 10.06], [3.153, 3.296, 10.918], [7.955, 5.625, 12.062], [7.979, 9.586, 9.812], [7.004, 0.437, 11.773], [5.904, 4.857, 10.414], [5.362, 9.252, 10.614], [5.848, 6.997, 9.118], [1.526, 3.075, 7.222], [8.261, 9.441, 5.49], [7.983, 1.704, 11.482], [1.726, 1.472, 7.156], [9.655, 7.727, 12.175], [0.393, 8.688, 11.781], [8.939, 3.014, 6.137], [4.393, 4.19, 7.164], [9.164, 0.213, 7.614], [5.529, 4.785, 6.105], [4.454, 1.15, 10.515], [5.599, 0.946, 6.319], [9.341, 0.075, 5.996], [0.473, 10.189, 12.446], [7.541, 5.536, 7.675], [2.897, 3.779, 6.558], [4.664, 2.503, 12.915], [0.413, 10.182, 5.734], [8.28, 0.438, 8.934], [1.662, 7.627, 11.895], [4.138, 5.215, 8.396], [7.196, 8.347, 6.123], [0.25, 9.072, 10.207], [7.206, 8.172, 11.874], [0.758, 2.354, 11.136], [1.023, 1.25, 12.374], [1.616, 8.806, 9.401], [5.716, 4.843, 13.03], [1.435, 9.415, 7.974], [3.192, 10.084, 6.086], [8.231, 4.339, 5.433], [8.967, 1.725, 12.74], [5.116, 2.912, 7.859], [6.744, 0.899, 8.649], [8.415, 6.837, 9.866], [7.1, 5.345, 6.115], [7.702, 2.66, 7.16], [7.386, 6.855, 8.619], [2.8, 9.59, 10.186], [7.171, 6.848, 5.435], [1.64, 3.554, 10.395], [4.86, 5.849, 9.698], [3.757, 2.004, 11.687], [7.217, 3.102, 11.569], [4.274, 10.168, 9.899], [8.34, 7.084, 11.484], [6.89, 9.502, 11.028], [1.708, 10.411, 6.718], [7.702, 8.119, 7.652], [9.097, 1.572, 5.345], [4.816, 3.802, 13.879], [1.066, 5.442, 16.061], [4.488, 10.1, 8.315], [6.295, 1.896, 7.457], [1.85, 7.206, 9.333], [2.624, 1.082, 12.373], [5.653, 8.899, 6.14], [4.717, 10.113, 6.706], [10.487, 3.394, 6.648], [1.325, 5.088, 10.887], [2.137, 6.506, 10.786], [3.75, 6.296, 10.789], [4.789, 5.901, 23.655], [9.063, 5.811, 19.747], [5.431, 5.941, 18.065], [6.228, 9.404, 22.128], [0.123, 2.504, 18.133], [1.26, 4.174, 18.236], [2.884, 7.64, 15.036], [7.722, 0.639, 19.567], [2.747, 7.565, 19.588], [6.465, 9.434, 16.012], [9.047, 2.253, 19.312], [6.546, 5.848, 19.907], [2.347, 5.903, 23.604], [0.977, 2.403, 22.123], [10.039, 9.403, 23.655], [5.113, 0.654, 21.837], [3.861, 5.833, 19.663], [7.187, 4.151, 16.134], [3.674, 2.357, 19.258], [10.362, 7.653, 21.84], [5.323, 9.354, 18.058], [5.114, 7.652, 21.842], [10.136, 2.066, 16.216], [10.363, 4.154, 21.839], [0.05, 9.296, 18.304], [2.347, 2.403, 23.596], [6.516, 7.724, 18.176], [8.893, 4.151, 23.232], [6.23, 2.403, 22.133], [7.804, 4.045, 19.505], [10.039, 5.902, 23.655], [7.981, 7.621, 19.561], [3.752, 9.554, 19.389], [5.113, 4.152, 21.841], [2.389, 0.65, 21.641], [9.132, 4.293, 17.685], [0.978, 5.904, 22.129], [2.347, 9.406, 23.601], [3.641, 4.15, 23.229], [7.598, 2.406, 23.611], [7.641, 4.148, 21.648], [9.029, 9.419, 19.768], [2.766, 4.084, 19.576], [10.458, 5.855, 18.273], [7.641, 0.658, 21.648], [6.483, 0.567, 17.918], [7.64, 7.652, 21.647], [4.788, 9.402, 23.652], [3.641, 0.651, 23.226], [3.994, 7.591, 17.744], [6.227, 5.902, 22.131], [6.446, 4.054, 18.025], [3.642, 7.651, 23.23], [7.598, 9.406, 23.601], [6.434, 9.472, 19.977], [2.391, 4.154, 21.642], [1.264, 9.263, 19.974], [8.892, 7.652, 23.231], [10.041, 2.401, 23.652], [10.362, 0.652, 21.837], [1.252, 6.036, 19.967], [7.44, 1.945, 15.845], [4.788, 2.4, 23.655], [6.66, 2.367, 20.1], [5.552, 3.467, 15.241], [2.567, 0.752, 19.581], [7.598, 5.904, 23.604], [9.407, 7.594, 17.97], [6.382, 5.887, 16.28], [2.39, 7.652, 21.646], [0.978, 9.403, 22.127], [8.893, 0.652, 23.231], [1.504, 7.571, 17.958], [2.111, 2.772, 16.216], [8.83, 0.178, 14.833], [1.065, 0.685, 18.227], [7.66, 0.202, 16.273], [8.936, 0.01, 17.57], [9.422, 2.058, 14.565], [8.734, 3.716, 14.636], [2.611, 8.502, 16.476], [1.001, 9.318, 16.341], [0.631, 1.996, 13.801], [3.778, 9.878, 16.644], [1.239, 2.447, 20.05], [3.343, 4.46, 14.304], [2.52, 4.424, 15.981], [3.7, 4.822, 17.306]]}, "structure_after_r2SCAN": {"cell_angstrom": [10.5, 10.5, 29.0], "elements": "Si O O O O O O O O O Si O Si O O Si Si Si O O O O Si O O O O O Si O O Si O O O Si Si O O O O O O O O Si O Si O O Si Si Si O Si Si Si Si O O Si O O Si O O O Si O O Si O O O Hf Hf Hf O O Hf Hf O O O O Hf O O O Hf O O Hf O O O Hf O O Hf Hf Hf O Hf O O O O Hf O Hf O O O Hf Hf O O O O Hf O Hf O Hf O O O O Hf O O O O O O O Hf O O O O Hf Hf O O O O W O W O W O O O O O W O", "tags": "1011111110001011000010010010010011111100010010001011111110001100110001112112111111112222111212121212212112212222211121222121221212221121112112221111111111111111", "positions_angstrom": [[6.844, 4.559, 11.8], [1.604, 3.578, 8.755], [8.862, 1.439, 10.106], [3.215, 3.298, 10.89], [8.038, 5.618, 12.066], [7.964, 9.575, 9.796], [7.098, 0.416, 11.824], [5.96, 4.828, 10.466], [5.377, 9.279, 10.669], [5.848, 6.997, 9.118], [1.526, 3.075, 7.222], [8.261, 9.441, 5.49], [8.143, 1.644, 11.583], [1.726, 1.472, 7.156], [9.694, 7.713, 12.175], [0.452, 8.623, 11.751], [8.939, 3.014, 6.137], [4.393, 4.19, 7.164], [9.164, 0.213, 7.614], [5.529, 4.785, 6.105], [4.522, 1.179, 10.339], [5.599, 0.946, 6.319], [9.341, 0.075, 5.996], [0.614, 10.127, 12.375], [7.541, 5.536, 7.675], [2.897, 3.779, 6.558], [4.868, 2.376, 12.739], [0.413, 10.182, 5.734], [8.28, 0.438, 8.934], [1.712, 7.567, 11.881], [4.138, 5.215, 8.396], [7.196, 8.347, 6.123], [0.279, 8.973, 10.178], [7.236, 8.154, 11.868], [0.855, 2.299, 11.129], [1.213, 1.152, 12.29], [1.659, 8.77, 9.379], [5.919, 4.67, 13.127], [1.435, 9.415, 7.974], [3.192, 10.084, 6.086], [8.231, 4.339, 5.433], [9.091, 1.601, 12.896], [5.116, 2.912, 7.859], [6.744, 0.899, 8.649], [8.424, 6.83, 9.859], [7.1, 5.345, 6.115], [7.702, 2.66, 7.16], [7.386, 6.855, 8.619], [2.825, 9.568, 10.177], [7.171, 6.848, 5.435], [1.691, 3.533, 10.387], [4.908, 5.804, 9.709], [3.88, 1.984, 11.559], [7.446, 3.087, 11.591], [4.3, 10.15, 9.889], [8.376, 7.078, 11.479], [6.921, 9.503, 11.048], [1.708, 10.411, 6.718], [7.702, 8.119, 7.652], [9.097, 1.572, 5.345], [5.203, 3.446, 13.885], [1.869, 4.911, 16.504], [4.488, 10.1, 8.315], [6.295, 1.896, 7.457], [1.938, 7.176, 9.314], [2.802, 0.994, 12.233], [5.653, 8.899, 6.14], [4.717, 10.113, 6.706], [10.487, 3.394, 6.648], [1.366, 5.059, 10.881], [2.197, 6.463, 10.767], [3.802, 6.242, 10.806], [5.794, 5.186, 23.888], [10.003, 5.145, 20.046], [6.343, 5.231, 18.334], [7.233, 8.689, 22.362], [1.071, 1.827, 18.131], [2.334, 3.461, 18.435], [3.917, 6.946, 15.255], [8.649, -0.036, 19.813], [3.722, 6.878, 19.832], [7.381, 8.659, 16.151], [9.996, 1.379, 19.331], [7.515, 5.127, 20.152], [3.352, 5.188, 23.837], [1.982, 1.688, 22.357], [11.045, 8.688, 23.888], [6.118, -0.061, 22.071], [4.812, 5.102, 19.868], [7.547, 3.384, 16.142], [4.655, 1.569, 19.49], [11.367, 6.938, 22.074], [6.291, 8.611, 18.309], [6.119, 6.937, 22.075], [10.706, 1.49, 16.274], [11.368, 3.439, 22.072], [1.013, 8.595, 18.436], [3.352, 1.688, 23.83], [7.494, 6.967, 18.366], [9.899, 3.436, 23.466], [7.236, 1.688, 22.367], [8.819, 3.349, 19.694], [11.045, 5.187, 23.888], [8.942, 6.931, 19.779], [4.714, 8.833, 19.638], [6.118, 3.437, 22.074], [3.394, -0.064, 21.875], [10.301, 3.544, 18.154], [1.984, 5.189, 22.362], [3.352, 8.692, 23.835], [4.646, 3.435, 23.463], [8.603, 1.69, 23.844], [8.646, 3.433, 21.881], [9.964, 8.806, 19.835], [3.773, 3.291, 19.822], [11.459, 5.166, 18.603], [8.646, -0.057, 21.882], [7.506, -0.226, 18.102], [8.645, 6.938, 21.88], [5.793, 8.687, 23.886], [4.646, -0.064, 23.46], [4.953, 6.879, 17.988], [7.233, 5.186, 22.364], [7.465, 3.426, 18.192], [4.647, 6.936, 23.464], [8.603, 8.691, 23.835], [7.395, 8.717, 20.21], [3.396, 3.439, 21.876], [2.216, 8.585, 20.201], [9.898, 6.937, 23.464], [11.047, 1.686, 23.886], [11.367, -0.063, 22.07], [2.238, 5.335, 20.224], [8.084, 1.285, 16.063], [5.794, 1.685, 23.889], [7.648, 1.696, 20.319], [6.13, 2.74, 14.97], [3.453, 0.016, 19.796], [8.603, 5.189, 23.837], [10.396, 6.858, 18.249], [6.857, 5.152, 16.4], [3.396, 6.937, 21.88], [1.983, 8.688, 22.36], [9.899, -0.063, 23.465], [2.494, 6.944, 18.205], [2.66, 2.084, 16.427], [9.402, -0.277, 14.732], [1.975, -0.016, 18.397], [8.509, -0.528, 16.356], [9.936, -0.971, 17.334], [9.836, 1.638, 14.692], [9.225, 3.33, 14.981], [3.615, 7.802, 16.692], [2.013, 8.598, 16.501], [0.935, 1.811, 13.776], [4.769, 9.19, 16.912], [2.219, 1.745, 20.264], [3.861, 3.962, 14.687], [3.21, 3.746, 16.406], [4.636, 3.963, 17.529]]}, "run_times": ["melt and quench of 2 cells with the learned potential PET-MAD, 64 runs (160 atoms): 2,167 to 4,503 s each on 4 vCPUs (AMD EPYC, Intel Xeon).", "r²SCAN relaxation, 128 runs (160 atoms): 120 to 863 s each on 16 vCPUs (AMD EPYC, Intel Xeon).", "HSE06 single point, 4 runs (160 atoms): 440 to 1,287 s each on 16 vCPUs (AMD EPYC, Intel Xeon)."]}